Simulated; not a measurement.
{"step": "Rh(C2H4)2(acac)* + O* → Rh(C2H4)2* + CH3C(O)2CHC(CH3)O*", "covered_by": "O*, 12 in the cell, or 7.6 a nm²", "abbreviations": {"acac": "acetylacetonate, C5H7O2"}, "face": "Rh(111)", "about": "Part of a network of reactions for the thermal atomic layer deposition of Rh on itself. The slab was cut from the crystal at rev-vdW-DF2's lattice (a = 3.811 Å), and is 6.6 Å thick, with its lowest 50% of atoms held. In rev-vdW-DF2's tests of this slab with Cl, CO and an adatom, a finer k-mesh than the energies' moved an energy of adsorption by up to 0.01 eV (0.6%), a wider cell (where the site was the same) by 0.04 eV (2.1%), and more held layers by 0.06 eV (3.0%), where the percentages are of those energies' mean size. The clean slab has no moment in rev-vdW-DF2, but r²SCAN+rVV10 has a magnetic state that is 3 meV an atom lower, which isn't used.", "method": "Plane-wave PAW DFT in our DFT code. rev-vdW-DF2 made the structures and vibrations, from starts that learned potentials proposed, and r²SCAN+rVV10, optB88-vdW and RPBE are single points on those structures. optB88-vdW is close kin to rev-vdW-DF2, so their agreement shows little. RPBE has no dispersion, so it binds large fragments too weakly, to the slab and to each other. A star marks what is adsorbed. Energies are electronic, with no zero-point energy unless they say so. PET-MAD ran with D3 dispersion. The slab is Rh100, with its lowest 50 atoms held, in a cell of 1.57 nm² by 25 Å, with a dipole correction. Its k-mesh is 2×2 shifted for structures and 3×3 for energies, which are extrapolated from a Gaussian smearing of 0.2 eV. Each energy had a search for lower electronic states. rev-vdW-DF2's also tested for a magnet, and the other methods have spin only where it found one. In a bond or a structure the slab's atoms are marked (s) and the layer's (l), and z is from the slab's highest atom under the layer alone. Atoms count as bonded within 1.22 times the sum of their covalent radii plus 0.1 Å, and hollows of different stacking aren't told apart. Wavenumbers are with the slab held still, so by the reduced mass the stretch of a bond to one of its atoms is too low, by up to about half where that atom is much the lighter. The layer is held still too, so the stretch of a heavy atom's bond to one of its light atoms can be several times too low. The layer's copies are spectators, and whatever the equation names is added to them. Every structure has that same count, which stay whole on the slab but are arranged anew, and its energy is taken against the layer alone, as its own search arranged it, which needn't be the lowest way. What is added can squeeze the spectators into the rest of a small cell, which can cost more than on a wide face at this coverage. Only a metal atom that is added, bare or in a complex, may bond to spectators, and not if one of its ligands is their like. Any other bond to one counts as another species, and so as another step. Whether such a layer would form, or last at a process's temperature, isn't tested here. Each reactant and product is at its lowest found, in a cell of its own with the whole layer. But Rh(C2H4)2(acac)* was sought by landing the free molecule, so a lower form may lie behind a barrier. A path may pass through such a form, and the values still count from the given one.", "the_layer_alone_in_rev-vdW-DF2": {"copies_by_their_bonds": {"O to 3 Rh": 12}}, "search": "The learned potential PET-MAD began 64 scans, tried tops in 176 further arrangements of the spectators, and refined the lowest. DFT tried 3 of its lowest paths, and a lower one may exist. Moves between sites, of the spectators too, are taken to be faster than the step.", "known_errors": ["Against 15 barriers of small molecules on Ru, Rh, Ir and NiAl, derived from measurements (three are those of functionals that match molecular beams, one of them RPBE), the mean absolute error was 0.41 eV (46% of the mean size) in rev-vdW-DF2, 0.50 (55%) in r²SCAN+rVV10, 0.35 (39%) in optB88-vdW and 0.16 (18%) in RPBE. On average rev-vdW-DF2 put the 7 from the gas 0.56 eV (77%) too low, the 5 splittings on the surface 0.29 eV (31%) too low and the 3 recombinations 0.28 eV (22%) too high. In rev-vdW-DF2, 29 differences between them of over 0.2 eV (0.87 on average) were 58% off, and 86% had the right sign. So rev-vdW-DF2 missed our pass mark (0.2 eV and 25%, with differences under 50% off and 85% right in sign). RPBE met it. Trends between faces are barely tested. No measured case had a halogen, a precursor or a large ligand, or was on Mo or a silicide.", "In all 26 whole reactions that were checked against tabulated enthalpies (of metal halides, carbonyls and RuO₄), all four methods put the way from the gaseous precursor to the film too far uphill, by a mean 1.6 to 1.9 eV a molecule (47% to 57% of the mean size). Their spread doesn't show this error, and how it's shared among the steps is unknown.", "That check is of clean faces. Among spectators only two values were checked, water's binding among O on Ru and CO's barrier to burning among O on Rh (with 0.44 of a layer, against the measured 0.5), and the mean absolute error was 0.18 eV (20% of the mean size) in rev-vdW-DF2, 0.33 (37%) in r²SCAN+rVV10, 0.18 (21%) in optB88-vdW and 0.27 (30%) in RPBE. These are too few for a pass.", "A lower arrangement may exist. A fragment that is no step's reactant has seldom had such a start.", "Of 161 random states and tops on covered faces, a search twice as long from another seed found one lower by over 0.1 eV for 29 (18%), by 1.12 eV at most, and only a higher one for 25. It found one for 1 of the 2 that had none.", "In 14 random cases with no spin in the narrower cells, VASP's r²SCAN+rVV10 gave the saddles' heights over their two ends within 0.008 eV of this program's on average (1.0% of their mean size), and 0.04 eV at worst."], "outcome": "The top is a saddle that was converged on DFT's forces, with a negative curvature along its mode. DFT relaxations from its two sides gave the structures before and after it. Those could stop at 0.05 eV/Å, so either may be a shelf and no true minimum. It's the highest point of a path of several stages, not all of which DFT followed.", "top_above_the_reactants_eV": {"covered": {"rev-vdW-DF2": 1.82, "r²SCAN+rVV10": 1.54, "optB88-vdW": 2.0, "RPBE": 2.87, "range": "1.33 eV, 65% of their mean size (0.46 eV without RPBE)"}}, "rates": {"about": "By transition-state theory, at kT/h over the highest in free energy of the top and the two sides, with no tunnelling, diffusion or count of equivalent paths. Where two fragments meet, a constant is per site, and is to be multiplied by both coverages. The adsorbate's atoms vibrate harmonically on a rigid slab, with imaginary modes and those under 50 cm⁻¹ raised to that, which understates the entropy of what is loosely bound. They leave out the layer's own vibrations and the entropy of its arrangements. The products apart have no energy here, so no rise to them is counted.", "°C": [200, 300, 400], "forward": {"rev-vdW-DF2_zero_point_change_to_the_top_eV": -0.09, "rev-vdW-DF2_prefactor_over_the_top_at_300_°C_per_s": "4.5e+11", "log10_rate_constant_per_s": {"rev-vdW-DF2": [-6.8, -3.5, -1.3], "r²SCAN+rVV10": [-3.8, -1.1, 0.8], "optB88-vdW": [-8.8, -5.2, -2.7], "RPBE": [-18.0, -12.8, -9.1], "range": [14.2, 11.7, 9.9], "range_without_RPBE": [5.0, 4.1, 3.5]}}}, "in_rev-vdW-DF2": {"apart": {"Rh(C2H4)2(acac)*": "it lies clear of the slab; Rh to a spectator's O", "O*": "O to 3 Rh"}, "along_the_path": {"before": {"eV_against_the_top_on_the_structures_mesh": -0.64, "parting_Rh1–O19_Å": 2.1, "forming_C22–O28_Å": 3.11, "bonded": "C to 1 Rh (×3); O to 1 Rh (×2); O to 3 Rh"}, "top": {"eV_against_the_top_on_the_structures_mesh": 0.0, "parting_Rh1–O19_Å": 2.1, "forming_C22–O28_Å": 2.13, "bonded": "Rh to 1 Rh; C to 1 Rh (×2); O to 1 Rh (×2); O to 2 Rh"}, "after": {"eV_against_the_top_on_the_structures_mesh": -1.11, "parting_Rh1–O19_Å": 2.08, "forming_C22–O28_Å": 1.38, "bonded": "Rh to 1 Rh; C to 1 Rh (×2); O to 1 Rh (×3)"}}, "at_the_top": {"bonds_to_the_slab_Å": {"Rh1–Rh(s)": [3.05], "C18–Rh(s)": [2.23], "O19–Rh(s)": [2.08], "C20–Rh(s)": [2.12], "O27–Rh(s)": [2.16], "O28–Rh(s)": [1.93, 2.07]}, "own_bonds_Å": {"Rh1–C2": 2.1, "Rh1–C5": 2.12, "C2–C5": 1.42, "Rh1–C8": 2.13, "Rh1–C11": 2.17, "C8–C11": 1.39, "C14–C18": 1.52, "Rh1–O19": 2.1, "C18–O19": 1.38, "C18–C20": 1.49, "C20–C22": 1.48, "C22–C23": 1.5, "Rh1–O27": 2.25, "C22–O27": 1.3}, "bader_charge_e": -0.59, "bader_charges_e": {"Rh1": 0.61, "C2": -0.07, "C5": -0.07, "C8": -0.08, "C11": -0.07, "C14": 0.03, "C18": 0.48, "O19": -1.01, "C20": -0.09, "C22": 0.79, "C23": 0.04, "O27": -1.09, "O28": -0.73}, "work_function_eV": {"the_layer_alone": 6.37, "with_it": 4.93}, "wavenumbers_cm-1": "198i 51 55 75 91 99 132 142 151 159 167 179 200 224 234 249 261 268 289 295 318 377 380 382 417 439 461 481 491 507 534 588 633 674 713 798 804 808 836 884 910 938 960 962 972 981 986 988 991 1007 1081 1150 1169 1178 1184 1199 1250 1267 1338 1341 1346 1408 1411 1414 1417 1419 1425 1478 1506 2893 2923 2992 3001 3009 3013 3014 3038 3043 3053 3059 3087 3096 3130 3156", "to_the_nearest_spectators_Å": ["H12–O(l) 2.12", "H6–O(l) 2.37", "H10–O(l) 2.47"]}}, "notes": ["Rh(C2H4)2(acac)* is bound differently on the clean face (Rh to 2 Rh; C to 1 Rh (×3); O to 1 Rh (×2)), so the two faces' values are of unlike states.", "Some of the clean face's values are from a cell of another width.", "The clean face's top is no saddle.", "The two faces' tops are bound in unlike ways, so their difference includes a change of path."], "doubts": ["Some of these results are doubtful; see the notes after them."], "notes_on_the_results": {"doubts": ["On PET-MAD 12 of 112 starts of Rh(C2H4)2(acac)* on the clean face broke up, so it may split as it lands. Its state is only the lowest that stayed whole.", "Past the top the new bond has formed, but the products are still joined. DFT didn't follow the rest of the way, so the barrier may be too low."]}, "run_times": ["a search for a fragment's layers with the learned potential PET-MAD (133 atoms): 1,316 s on 16 vCPUs (AMD EPYC).", "anneals by molecular dynamics, and relaxations with a learned potential, and not DFT (112 atoms): 91 s on one shared H100.", "relaxations with a learned potential, and not DFT (112 atoms): 1 s on one shared H100.", "rev-vdW-DF2 relaxation of a slab in our DFT code, 5 runs (112 atoms): 83 to 113 s each on 16 vCPUs (AMD EPYC).", "rev-vdW-DF2 single point on a slab in our DFT code, with a search for lower electronic states, 3 runs (112 atoms): 50 to 795 s each on 16 vCPUs (AMD EPYC).", "a search for a fragment's poses with the learned potential PET-MAD (127 atoms): 2,050 s on 16 vCPUs (AMD EPYC).", "a search for a step's saddles with the learned potential PET-MAD, 2 runs (128 to 140 atoms): 8,205 to 8,833 s each on 16 vCPUs (AMD EPYC, Intel Xeon).", "a search for a fragment's poses among spectators with the learned potential PET-MAD (139 atoms): 1,795 s on 16 vCPUs (AMD EPYC).", "rev-vdW-DF2 search for a saddle and its ends in our DFT code, with the learned potential PET-MAD choosing the steps (140 atoms): 4,370 s on 16 vCPUs (AMD EPYC).", "r²SCAN+rVV10 single point on a slab in our DFT code, with a search for lower electronic states, 2 runs (112 to 140 atoms): 305 to 831 s each on 16 vCPUs (AMD EPYC, Intel Xeon).", "optB88-vdW single point on a slab in our DFT code, with a search for lower electronic states, 2 runs (112 to 140 atoms): 109 to 363 s each on 16 vCPUs (AMD EPYC, Intel Xeon).", "RPBE single point on a slab in our DFT code, with a search for lower electronic states, 2 runs (112 to 140 atoms): 99 to 133 s each on 16 vCPUs (AMD EPYC, Intel Xeon).", "a run of our DFT code that needed more memory (140 atoms): 3,277 s on 16 vCPUs (Intel Xeon).", "rev-vdW-DF2 single point on a slab in our DFT code, with a search for lower electronic states (140 atoms): 1,920 s on 32 vCPUs (Intel Xeon).", "rev-vdW-DF2 force constants of an adsorbate by finite differences in our DFT code, 5 runs (140 atoms): 1,075 to 2,251 s each on 16 vCPUs (AMD EPYC, Intel Xeon)."]}